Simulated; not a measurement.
{"formula": "Li3Ce2PaS6", "space_group": "C2/m", "property": "orbital make-up of the electronic states", "method": {"name": "r²SCAN, with Löwdin's projections of the states", "program": "our DFT code", "known_error": "In our tests on 61 crystals, our DFT code and VASP agreed within 0.05 eV on a centre and 1 point on a share nine times in ten, but another choice of orbitals often changes a share by 10 to 60% of itself, and typically moves a centre by 0.1 eV, or by 0.3 for an early metal's d and 0.7 for a metal's p."}, "notes": ["Our DFT code projects the states on free atoms' orbitals, made orthogonal by Löwdin's method, and our own script averages over energy, so counts and shares are approximate.", "A shell's centre is the mean energy of the middle 80% of its filled states, over all its element's atoms, and its marks are the means around their 10% and 90% points. Its count includes its share of the bonds, so a formally empty shell has one too.", "Energies are from the Fermi level, and states are counted down to −12 eV, or −17 for Ce 5d, Pa 6d and S 3p. A shell may have gaps between its marks, so its centre is a mean and needn't be a level. Weight in a distant band can pull a mark far out, and the centre too.", "In reality the 5f states of Pa are much changed by spin–orbit coupling and by correlation, which are left out, so their figures are only a rough guide.", "Densities of states are of both spins, and are converged to about 5%, except beside narrow peaks and in dips. Those at the Fermi level are averaged over about 0.1 eV, so beside a steep edge they take in its tail.", "The rest of the states lies in shells that aren't named, such as most elements' outer s, or in no orbital, as between the atoms. Most metals' empty p shells aren't projected on, so their neighbours' counts and shares take in part of that weight.", "The d shells of Ce and Pa are wide enough to take in part of the neighbours' states, so their weight in the filled states and at the Fermi level can be too high.", "These states are calculated without spin–orbit coupling, which would split Ce 4f.", "The remaining notes are on the crystal's structure and ground state.", "Few compounds of Pa have been made, so a missing competing phase is likelier than usual.", "r²SCAN leaves the 4f electron of trivalent Ce at the Fermi level, which can make an insulator a metal. A partly filled 4f shell has several states in r²SCAN, and a calculation can end in one that is up to 0.1 eV per atom above the lowest.", "A partly filled 5f shell has several states in r²SCAN, and a calculation can end in one that is up to 0.1 eV per atom above the lowest, with another gap and another ranking of the magnetic orders.", "r²SCAN puts the filled 5f levels of protactinium too high and the empty ones too low, which can close a gap, and then makes its magnetic order unreliable.", "r²SCAN can give a metal moments that are too large, or that the real one lacks, and can choose the wrong order."], "caution": "The crystal's structure or ground state is in some doubt; see the notes after the results.", "structure": {"cell": {"a": 7.001, "b": 12.169, "c": 6.641, "beta": 110.39}, "sites": [["Li", "2a", 0, 0, 0], ["Li", "4g", 0, 0.3442, 0], ["Ce", "4h", 0, 0.1686, 0.5], ["Pa", "2d", 0, 0.5, 0.5], ["S", "4i", 0.26, 0, 0.7543], ["S", "8j", 0.2465, 0.3402, 0.7594]], "relaxed_in": "r²SCAN", "starting_structure": "a calculated one from the Alexandria database"}, "values": {"filled_shells": {"Ce 5d": {"electrons_per_atom": 1.8, "centre_eV": null, "lower_mark_eV": null, "upper_mark_eV": -1.6}, "Ce 4f": {"electrons_per_atom": 1.3, "centre_eV": -0.86, "lower_mark_eV": -3.1, "upper_mark_eV": -0.4}, "Pa 6d": {"electrons_per_atom": 2.4, "centre_eV": null, "lower_mark_eV": null, "upper_mark_eV": -2.9}, "Pa 5f": {"electrons_per_atom": 1.9, "centre_eV": -1.56, "lower_mark_eV": -4.1, "upper_mark_eV": -0.1}, "S 3p": {"electrons_per_atom": 4.7, "centre_eV": -4.24, "lower_mark_eV": -5.4, "upper_mark_eV": -3.3}}, "states_at_the_fermi_level_per_eV_per_atom": 0.51, "mean_states_per_eV_per_atom_in_ranges_from_the_fermi_level": {"−1.5 to 0 eV": 0.22, "−0.3 to 0 eV": 0.26, "0 to 0.3 eV": 0.96, "0 to 1.5 eV": 1.95}, "shares_at_the_fermi_level_percent": {"Pa 5f": 34, "Ce 4f": 25, "Ce 5d": 23, "Pa 6d": 8, "S 3p": 5, "the rest": 4}, "states_at_the_fermi_level_per_eV_per_atom_of_its_element": {"Ce 5d": 0.7, "Ce 4f": 0.79, "Pa 6d": 0.52, "Pa 5f": 2.12, "S 3p": 0.05}}, "ground_state": {"method": "r²SCAN", "program": "our DFT code", "energy_above_hull_meV_per_atom": 64, "magnetic_order": "ferromagnetic", "kind_of_order_is_decided_in_this_method": false}, "notes_on_the_results": {"notes": ["Part of Ce 5d lies far down, among the s bands, which pull its lower mark down to −12.6 eV, and can pull its centre too, which comes out at −5.07 eV, so neither is given as a value.", "Part of Pa 6d lies far down, among the s bands, which pull its lower mark down to −14.0 eV, and can pull its centre too, which comes out at −5.93 eV, so neither is given as a value.", "Within 1.5 eV of the Fermi level the density of states, per eV and atom and averaged over about 0.1 eV, is highest (3.62) at +1.20 eV. Unaveraged, it is under 0.002, as in a gap or a very light band, from about −2.93 to −0.83 eV.", "The remaining notes are on the crystal's structure and ground state.", "The ground state's moments on protactinium are the spins alone, without the orbital moments that spin–orbit coupling brings. The real moments on protactinium, and their order, may be quite different, or they may vanish.", "The magnetic order is undecided, since the lowest states are too close to rank with confidence."]}, "run_times": {"this_property": ["Our DFT code, r²SCAN single point with density of states (12 atoms, 6×6×6 k-mesh, 1,584-point k-mesh for the density of states, spin-polarised): 1.9 min on 16 vCPUs (Intel Xeon)."]}}